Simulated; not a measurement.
{"formula": "LaRuIn4", "space_group": "Pmma", "property": "relaxed structure and formation energy", "method": {"name": "r²SCAN", "program": "dft", "known_error": "On alloys and other crystals with few anions or none in our tests, it missed measured formation enthalpies by 0.05 eV per atom and volumes by 1.5% on average. Its competing phases and elements may have used any of our builds. Put on one zero, their energies agreed within 0.13 meV per atom in nine of ten, but about one magnetic run in fifty ended in another state."}, "notes": ["A learned potential took the relaxation's first steps, and DFT finished it. No distortion of lower symmetry was looked for, except any that an order of spins or orbitals brings, so the crystal may be unstable against one.", "The hull is built from a list of measured and predicted phases of these elements, in the same method. Most of those were relaxed by a learned potential and then loosely by DFT, which in a few left the potential's cell as it was.", "In our tests the cohesive energies of 22 transition metals missed by 0.4 eV per atom on average, and a compound carries its elements' errors in proportion.", "The states at the Fermi level are averaged over about 0.1 eV.", "A label such as In1 counts that element's sites, in the structure's order.", "The formation energy is relative to double hcp La, hcp Ru and tetragonal In.", "Our list of phases has no other structure of this formula, so none was compared."], "structure": {"cell": {"a": 8.51, "b": 4.439, "c": 7.486}, "sites": [["La", "2e", 0.25, 0, 0.3913], ["Ru", "2e", 0.25, 0, 0.7973], ["In", "2a", 0, 0, 0], ["In", "2f", 0.25, 0.5, 0.053], ["In", "4j", 0.0646, 0.5, 0.6882]], "relaxed_in": "r²SCAN", "before_relaxation": {"source": "a calculated one from the Alexandria database", "space_group": "Pmma", "cell": {"a": 8.554, "b": 4.442, "c": 7.566}, "sites": [["La", "2e", 0.25, 0, 0.3919], ["Ru", "2e", 0.25, 0, 0.7966], ["In", "2a", 0, 0, 0], ["In", "2f", 0.25, 0.5, 0.0552], ["In", "4j", 0.0642, 0.5, 0.6857]]}}, "values": {"formation_energy_eV_per_atom": -0.46, "energy_above_hull_meV_per_atom": 0, "cohesive_energy_eV_per_atom": 3.76, "band_gap_eV": 0.0, "states_at_fermi_level_per_eV_per_atom": 0.38, "unenhanced_sommerfeld_coefficient_mJ_per_K2_per_mol_of_atoms": 0.9, "density_g_per_cm3": 8.21, "volume_Å3_per_atom": 23.57, "magnetic_order": "none", "dimensions_of_bonding": 3, "is_polar": false, "nearest_neighbours_Å": {"Ru–In": 2.61, "La–Ru": 3.04}, "neighbours": {"La": "1 Ru at 3.04 Å and 12 In at 3.37 to 3.62 Å", "Ru": "8 In (2 at 2.61, 4 at 2.84 and 2 at 2.93 Å) and 1 La at 3.04 Å", "In1": "2 Ru at 2.61 Å (180° apart), 8 In (4 at 3.10 and 4 at 3.27 Å) and 2 La at 3.62 Å [cuboctahedron]", "In2": "2 Ru at 2.93 Å, 8 In (4 at 3.10, 2 at 3.15 and 2 at 3.31 Å) and 2 La at 3.37 Å [distorted cuboctahedron]", "In3": "2 Ru at 2.84 Å, 6 In at 3.02 to 3.31 Å and 4 La (2 at 3.52 and 2 at 3.53 Å)"}, "lowest_mixture_of_other_formulas": [{"formula": "La4RuIn12", "space_group": "Im-3m", "share_of_atoms": 0.708, "formation_energy_eV_per_atom": -0.57, "structure_is_by_analogy": true}, {"formula": "RuIn3", "space_group": "P4_2/mnm", "share_of_atoms": 0.222, "formation_energy_eV_per_atom": -0.243, "structure_is_from": "the Materials Project"}, {"formula": "Ru", "share_of_atoms": 0.069}], "energy_above_that_mixture_meV_per_atom": -3}, "notes_on_the_results": {"notes": ["No lower state came from starting with parallel or opposed spins."]}, "run_times": {"relaxation_and_ground_state": ["The learned potential PET-MAD, first guess at the structure, which DFT may not use (12 atoms): 14 s on 4 vCPUs (AMD EPYC).", "r²SCAN single point, 7 runs (12 atoms): from 12 s (108 k-points, light settings) to 32 s (108 k-points, spin-polarised, light settings) on 4 vCPUs (AMD EPYC), summing to 2.4 min.", "r²SCAN single point, 5 runs: from 11 s (12 atoms, 320 k-points) to 16 s (24 atoms, 56 k-points, spin-polarised, light settings) on 16 vCPUs (AMD EPYC), summing to 70 s.", "r²SCAN relaxation, 2 runs (12 atoms, 5 steps): 14 s (144 k-points) and 19 s (320 k-points) on 16 vCPUs (AMD EPYC).", "r²SCAN single point with band energies (12 atoms, 168 k-points, bands at 170 k-points): 16 s on 16 vCPUs (AMD EPYC).", "Together these used 42 vCPU-minutes."]}}